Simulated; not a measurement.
{"formula": "Sr2CdGe2OS6", "space_group": "P-42_1m", "property": "relaxed structure and ground state", "method": {"name": "r²SCAN", "program": "dft", "in_general": "The crystal is relaxed with density functional theory in a plane-wave PAW code, using r²SCAN, a meta-GGA functional, with spin. DFT starts from a learned potential's guess (PET-MAD or PET-OMat) where that lies near the starting structure, and from the starting structure too where the guess goes far. A few collinear magnetic orders are tried wherever a moment survives, and the relaxation keeps the starting symmetry unless such an order lowers it. All this is at 0 K, for perfectly ordered crystals, without zero-point energy, spin–orbit coupling, a Hubbard U or long-range dispersion forces."}, "values": {"volume_Å3_per_atom": 24.29, "density_g_per_cm3": 3.65, "formation_energy_eV_per_atom": -1.415, "cohesive_energy_eV_per_atom": 4.16, "band_gap_eV": 2.9, "least_direct_gap_eV": 2.98, "magnetic_order": "none"}, "structure": {"cell": {"a": 9.665, "c": 6.24}, "sites": [["Sr", "4e", 0.1558, 0.6558, 0.4875], ["Cd", "2a", 0, 0, 0], ["Ge", "4e", 0.3762, 0.8762, 0.0951], ["O", "2c", 0, 0.5, 0.788], ["S", "4e", 0.3664, 0.8664, 0.7507], ["S", "8f", 0.0623, 0.1848, 0.7345]], "relaxed_in": "r²SCAN", "starting_structure": "a measured one from the Crystallography Open Database", "before_relaxation": {"space_group": "P-42_1m", "cell": {"a": 9.608, "c": 6.208}, "sites": [["Sr", "4e", 0.1563, 0.6563, 0.4885], ["Cd", "2a", 0, 0, 0], ["Ge", "4e", 0.3757, 0.8757, 0.0952], ["O", "2c", 0, 0.5, 0.7896], ["S", "4e", 0.3658, 0.8658, 0.75], ["S", "8f", 0.0624, 0.1842, 0.734]]}}, "measured": ["The calculation began from the structure of COD 7245028 (Tian et al., RSC Advances, 2022, doi:10.1039/D2RA02605H)."], "notes_on_the_results": {"notes": ["Relaxed Sr₂CdGe₂OS₆: space group P-42_1m, 24 atoms in the primitive cell, 24.29 Å³ per atom, 3.65 g/cm³", "Neighbours: Sr has 1 O at 2.84 Å and 7 S at 3.03 to 3.32 Å. Cd has 4 S at 2.51 Å [CdS₄ tetrahedron, angles 97 to 116°]. Ge has 1 O at 1.84 Å and 3 S (1 at 2.15 and 2 at 2.22 Å) [GeOS₃ tetrahedron, angles 100 to 117°]. O has 2 Ge at 1.84 Å (133° apart) and 2 Sr at 2.84 Å. S1 has 1 Ge at 2.15 Å and 3 Sr (2 at 3.17 and 1 at 3.32 Å). S2 has 1 Ge at 2.22 Å, 1 Cd at 2.51 Å (Ge–S–Cd 110°) and 2 Sr at 3.03 and 3.07 Å. The shortest Ge–Ge distance is 3.38 Å, Sr–Ge 3.77 Å and Cd–Ge 3.87 Å.", "Formation energy: −1.415 eV per atom, from fcc Sr (space group Fm-3m, ferromagnetic in r²SCAN, unlike the real metal; the moments lower it by about 8 meV per atom), hcp Cd (space group P6_3/mmc), Ge (space group Fd-3m), O₂ molecules and orthorhombic S₈ (space group Fddd).", "Magnetism: no moments survive from a start with parallel spins.", "Band gap (r²SCAN): 2.90 eV, indirect, from Z to Γ. The least direct gap is 2.98 eV, at Γ."]}, "run_times": {"this_calculation": ["The learned potential PET-MAD, first guess at the structure, which DFT may not use (24 atoms): 12 s on 4 vCPUs (AMD EPYC).", "r²SCAN single point, 2 runs (24 atoms): 26 s (72 k-points) and 81 s (16 k-points, spin-polarised) on 4 vCPUs.", "r²SCAN relaxation (24 atoms, 16 k-points, 5 steps): 24 s on 4 vCPUs (AMD EPYC).", "r²SCAN single point with band energies, 2 runs (24 atoms, 16 k-points): 10 s (bands at 17 k-points) and 18 s (bands at 36 k-points) on 16 vCPUs (AMD EPYC).", "Together these used 17 vCPU-minutes."]}}